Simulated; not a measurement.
{"formula": "K2BaMo2O8", "space_group": "R-3m", "property": "Seebeck coefficient against doping and temperature", "of": {"carriers": "electrons"}, "method": {"name": "Boltzmann equation at a constant relaxation time, on r²SCAN's bands with spin–orbit coupling", "program": "The DFT code and BoltzTraP2 26.3.1", "known_error": "In our only tests with gaps over 1 eV in r²SCAN, on three oxides and TiCoSb, whose gaps reach 2.2 eV, it fell short of all 14 measured coefficients, typically by a third."}, "notes": ["BoltzTraP2 interpolated the bands from 45 k-points that symmetry leaves distinct, and misses further points near the edges by about 2 meV.", "Each mass is that of one parabolic band with as many electrons and the same conductivity or Seebeck coefficient.", "The values without an axis are for grains of all orientations side by side.", "While one sign of carrier conducts, the coefficient depends on how the relaxation time changes with energy, and not on its length. The second set of values has scattering in proportion to the density of states, which in doped crystals missed measurements by more, nearly always falling short, and sometimes had the wrong sign.", "Doping only moves the Fermi level in the static crystal's bands, which is crude at 10²¹ per cm³. Phonon drag and polarons are left out, and whether the crystal can be so doped or so heated isn't calculated.", "The remaining notes are on the crystal's structure and ground state.", "In a wide-gap oxide of Ti, V, Nb, Ta, Mo or W, the gap in r²SCAN is typically 0 to 15% below the measured edge of absorption, by our tests."], "caution": "Some of these results are doubtful; see the notes after them.", "structure": {"cell": {"a": 5.999, "c": 21.411}, "sites": [["K", "6c", 0, 0, 0.1963], ["Ba", "3a", 0, 0, 0], ["Mo", "6c", 0, 0, 0.4041], ["O", "6c", 0, 0, 0.3217], ["O", "18h", 0.1613, 0.8387, 0.5694]], "relaxed_in": "r²SCAN", "starting_structure": "a calculated one from the Materials Cloud three-dimensional crystals database, as copied in the data set Massive Atomic Diversity"}, "values": {"net_doping_per_cm3": [1e+18, 1e+19, 1e+20, 1e+21], "seebeck_coefficient_microvolt_per_K": {"300 K": [-718, -520, -323, -137], "600 K": [-795, -597, -399, -204], "900 K": [-838, -640, -441, -245]}, "seebeck_coefficient_with_scattering_by_density_of_states_microvolt_per_K": {"300 K": [-657, -458, -262, -81], "600 K": [-746, -547, -349, -156], "900 K": [-796, -597, -399, -203]}, "seebeck_coefficient_by_axis_microvolt_per_K": {"a": {"300 K": [-716, -517, -320, -135], "600 K": [-798, -600, -402, -208], "900 K": [-843, -645, -447, -250]}, "c": {"300 K": [-724, -526, -329, -142], "600 K": [-790, -591, -393, -195], "900 K": [-824, -626, -427, -228]}}, "conductivity_over_relaxation_time_1e18_per_ohm_m_s": {"300 K": [0.0071, 0.071, 0.69, 5.8], "600 K": [0.0039, 0.039, 0.39, 3.4], "900 K": [0.0026, 0.026, 0.26, 2.4]}, "conductivity_over_relaxation_time_by_axis_1e18_per_ohm_m_s": {"a": {"300 K": [0.0076, 0.076, 0.74, 6.1], "600 K": [0.0042, 0.042, 0.41, 3.7], "900 K": [0.0028, 0.028, 0.28, 2.6]}, "c": {"300 K": [0.006, 0.06, 0.59, 5.1], "600 K": [0.0034, 0.034, 0.33, 2.9], "900 K": [0.0021, 0.021, 0.21, 1.9]}}, "fermi_level_above_the_conduction_band_bottom_eV": {"300 K": [-0.16, -0.1, -0.04, 0.04], "600 K": [-0.38, -0.26, -0.14, -0.02], "900 K": [-0.63, -0.45, -0.27, -0.09]}, "conductivity_mass_in_electron_masses": {"300 K": [4.0, 4.0, 4.1, 4.9], "600 K": [7.2, 7.2, 7.3, 8.2], "900 K": [11, 11, 11, 12]}, "seebeck_mass_in_electron_masses": {"300 K": [5.7, 5.7, 5.7, 5.4], "600 K": [5.2, 5.2, 5.2, 5.0], "900 K": [4.8, 4.8, 4.8, 4.7]}, "highest_power_factor_over_relaxation_time_1e10_W_per_m_K2_s": {"300 K": 12, "600 K": 14, "900 K": 14}, "doping_at_that_power_factor_per_cm3": {"300 K": 6e+20, "600 K": 1e+21, "900 K": 1e+21}, "seebeck_coefficient_at_that_power_factor_microvolt_per_K": {"300 K": -178, "600 K": -204, "900 K": -245}, "gap_of_these_bands_eV": 4.89}, "ground_state": {"method": "r²SCAN", "program": "dft", "energy_above_hull_meV_per_atom": 0, "magnetic_order": "none"}, "notes_on_the_results": {"notes": ["The bands have a gap of 4.89 eV, against a gap of 4.89 eV without spin–orbit coupling.", "Within 0.3 eV of their bottom, the conduction bands have minima at the zone-boundary point k = (0.5, 0, 0.5) (3 valleys), at the zone-boundary point k = (0, 0, 1.5) (one valley, 0.16 eV higher), at the zone-boundary point k = (0, 0, 1.5) (one valley, 0.18 eV higher), at the zone-boundary point k = (0, 0, 1.5) (one valley, 0.19 eV higher) and further off at other points. Here k is in the reciprocal axes of the conventional cell. Valleys with a barrier of under 15 meV between them count as one.", "The highest power factor is sought among the dopings of 10¹⁷ to 10²¹ per cm³ that give the coefficient the carriers' own sign, and leave the Fermi level within 0.5 eV of the gap. At 600 and 900 K it is still rising at one of those limits."]}, "run_times": {"this_property": ["r²SCAN+SOC single point with band energies, 2 runs (13 atoms, 50 k-points): 11 s (bands at 28 k-points) and 18 s (bands at 57 k-points) on 16 vCPUs (Intel Xeon).", "BoltzTraP2, band interpolation and Boltzmann transport (13 atoms, 17 bands, 45 irreducible k-points): 6 s on 4 vCPUs (Intel Xeon).", "BoltzTraP2, band interpolation and search for valleys (13 atoms, 17 bands, 45 irreducible k-points): 4 s on 4 vCPUs (Intel Xeon).", "Together these used 8.4 vCPU-minutes."]}}